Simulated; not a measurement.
{"formula": "BaCo(PO4)2", "space_group": "R-3", "property": "orbital make-up of the electronic states", "method": {"name": "r²SCAN+U (U = 2.3 eV on Co), with Löwdin's projections of the states", "program": "our DFT code", "known_error": "In our tests on eleven compounds of Cr to Ni, VASP's U, which acts on other orbitals than our DFT code's, gave the d states 1 to 9 points more of the valence edge, in one made the lowest empty state another band's, and moved the d states' centre up by up to 0.4 eV and the anion's p down by up to 0.6 in the five where those were compared, while another choice of orbitals often changes a share by 10 to 60% of itself."}, "notes": ["Our DFT code projects the states on free atoms' orbitals, made orthogonal by Löwdin's method, and our own script averages over energy, so counts and shares are approximate.", "A shell's centre is the mean energy of the middle 80% of its filled states, over all its element's atoms, and its marks are the means around their 10% and 90% points. Its count includes its share of the bonds, so a formally empty shell has one too.", "What a shell has below the lowest energy that is counted, as in the 2s bands of N, O and F, is left out, so its count can be short.", "Energies are from the valence-band top, and states are counted down to −12 eV, or −17 for Ba 5p. A shell may have gaps between its marks, so its centre is a mean and needn't be a level. Weight in a distant band can pull a mark far out, and the centre too.", "The U lowers the filled states of the shell that it acts on and raises the empty ones, so these figures depend on its size.", "The shares of the highest filled and the lowest empty state are means over any states that are degenerate with them. Those within 0.3 eV can differ, since a flatter band nearby can outweigh that state.", "The rest of the states lies in shells that aren't named, such as most elements' outer s, or in no orbital, as between the atoms. Most metals' empty p shells aren't projected on, so their neighbours' counts and shares take in part of that weight.", "The empty d shell of Ba is projected on for the shares, and not for the counts.", "The d shell of Ba is wide enough to take in part of the neighbours' states, so its weight in the filled states can be too high.", "These states are calculated without spin–orbit coupling, which would split Ba 5p.", "The remaining notes are on the crystal's structure and ground state.", "In our tests on oxides, the gap in r²SCAN with a U missed measured ones by 0.5 eV on average, and was about as often too wide as too narrow.", "r²SCAN+U can choose the wrong magnetic order, or give one to a crystal that really has none."], "caution": "The crystal's structure or ground state is in some doubt; see the notes after the results.", "structure": {"cell": {"a": 4.715, "c": 22.67}, "sites": [["Ba", "3a", 0, 0, 0], ["Co", "3b", 0, 0, 0.5], ["P", "6c", 0, 0, 0.2346], ["O", "6c", 0, 0, 0.3018], ["O", "18f", 0.0042, 0.3696, 0.8817]], "relaxed_in": "r²SCAN+U (U = 2.3 eV on Co)", "starting_structure": "a calculated one from the Alexandria database"}, "values": {"filled_shells": {"Ba 5p": {"electrons_per_atom": 6.0, "centre_eV": -10.14, "lower_mark_eV": -10.3, "upper_mark_eV": -9.3}, "Co 3d": {"electrons_per_atom": 6.9, "centre_eV": -3.66, "lower_mark_eV": -6.3, "upper_mark_eV": -1.1}, "P 3p": {"electrons_per_atom": 1.0, "centre_eV": -4.91, "lower_mark_eV": -6.7, "upper_mark_eV": -2.2}, "O 2p": {"electrons_per_atom": 5.0, "centre_eV": -2.74, "lower_mark_eV": -6.6, "upper_mark_eV": -0.4}}, "shares_within_0.3_eV_of_the_valence_band_top_percent": {"O 2p": 90, "Co 3d": 8, "Ba 5d": 1, "the rest": 2}, "shares_within_0.3_eV_of_the_conduction_band_bottom_percent": {"Co 3d": 67, "O 2p": 28, "P 3p": 1, "Ba 5d": 1, "the rest": 3}, "shares_of_the_highest_filled_state_percent": {"O 2p": 89, "Co 3d": 9, "the rest": 1}, "shares_of_the_lowest_empty_state_percent": {"Co 3d": 77, "O 2p": 19, "P 3p": 1, "Ba 5d": 1, "the rest": 1}}, "ground_state": {"method": "r²SCAN+U", "program": "our DFT code", "energy_above_hull_meV_per_atom": 91, "magnetic_order": "antiferromagnetic"}, "notes_on_the_results": {"notes": ["The highest energy at which Ba 5p holds most of the states is −9.98 eV, and the next band begins 1.35 eV above that.", "The remaining notes are on the crystal's structure and ground state.", "The electrons with a U may settle in several states, and this is the lowest that a search found in this cell."]}, "run_times": {"this_property": ["Our DFT code, r²SCAN+U single point with density of states, 2 runs (24 atoms, 72 k-points, 672-point k-mesh for the density of states, spin-polarised): 1.9 min each on 16 vCPUs (AMD EPYC).", "Of these, the runs added for the analysis of the shells (methods run: r²SCAN+U) used 30 vCPU-minutes.", "Of these, the runs added for the analysis of the band edges (methods run: r²SCAN+U) used 30 vCPU-minutes.", "A calculation may also rest on runs that weren't added for it."]}}